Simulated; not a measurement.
{"formula": "MoSe4I", "space_group": "P-1", "property": "Bader charges", "method": {"name": "r²SCAN+rVV10, with Bader's analysis of the density", "program": "our DFT code", "known_error": "In our tests on over 100 crystals, our DFT code's and VASP's mean charges of an element differed by 0.01 e in the median, and by about 0.3 e at most, in perchlorates, where our DFT code's match a calculation with all the electrons."}, "notes": ["Sites are numbered by element in the order of the structure's list, and are given only where an element's atoms differ by 0.05 e or more.", "A Bader charge is not an oxidation state: in a salt it's usually smaller, and in an alloy it also counts how the atoms share the space.", "Our own script averages the atoms' charges, and gives any maximum of the density on a bond between two like atoms of a non-metal or metalloid to those atoms.", "The values leave out spin–orbit coupling.", "The remaining notes are on the crystal's structure and ground state.", "The gap in r²SCAN+rVV10 is typically 20 to 30% too narrow, by our tests."], "structure": {"cell": {"a": 6.394, "b": 7.348, "c": 8.413, "alpha": 107.66, "beta": 111.81, "gamma": 100.11}, "sites": [["Mo", "2i", 0.2214, 0.0013, 0.0007], ["Se", "2i", 0.0782, 0.8805, 0.2075], ["Se", "2i", 0.13, 0.3181, 0.1384], ["Se", "2i", 0.3288, 0.8086, 0.7316], ["Se", "2i", 0.4416, 0.7319, 0.9936], ["I", "2i", 0.327, 0.2291, 0.5701]], "relaxed_in": "r²SCAN+rVV10", "starting_structure": "a calculated one from the Open Quantum Materials Database"}, "values": {"mean_charges_e": {"Mo": 1.2, "Se": -0.21, "I": -0.35}, "charges_of_unlike_sites_e": {"Se1": -0.16, "Se2": -0.32, "Se3": -0.19, "Se4": -0.18}, "mean_basin_volumes_Å3": {"Mo": 13.0, "Se": 27.0, "I": 44.0}}, "ground_state": {"method": "r²SCAN+rVV10", "program": "our DFT code", "energy_above_hull_meV_per_atom": 0, "magnetic_order": "none"}, "run_times": {"this_property": ["Our DFT code, r²SCAN+rVV10 single point with Bader charges (12 atoms, 120 k-points): 32 s on 16 vCPUs (Intel Xeon)."]}}